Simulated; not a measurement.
{"defect": "a vacancy of S", "passivant": "H", "place": "1.5 Å into the monolayer WS₂ from interface 1, monolayer WS₂ under amorphous HfO₂", "stack": "amorphous HfO₂ on monolayer WS₂", "series": ["the passivants of one S vacancy (at S7, a vacancy of S) in a stack of amorphous HfO₂ on monolayer WS₂, by the passivant", "H, at the vacancy that S7 leaves in a stack of amorphous HfO₂ on monolayer MoS₂, and in stacks of the same bonding, by the sheet's metal"], "model": "The clean cell has 198 atoms and is 12.7 × 11.0 Å in the plane. It repeats 6 Å of monolayer WS₂ and 13 Å of amorphous HfO₂, with no vacuum. The periodic stack alternates unstrained monolayer WS₂ with amorphous HfO₂, whose outermost O atoms are 11 Å apart, across van der Waals gaps. One S atom has a weak bond of 2.9 Å to an exposed Hf. The oxide's faces have 2.9 hydroxyl groups per nm². The oxide was melted and quenched alone, between flat walls, on the learned potential NEP89, and then annealed on the learned potential PET-MAD, while a restraint kept the film from polarising along the normal. This one was chosen from 8 that r²SCAN+rVV10 relaxed, by their energies, gaps, built-in fields and odd coordinations. It was made with Mo, of which W then replaced all. r²SCAN+rVV10 aged it by keeping whichever of 294 local disturbances lowered it without ordering the glass further, and relaxed its atoms and its period. It is one model of many possible local structures.", "method": "Plane-wave PAW DFT in our DFT code, with waves that fade out about a cutoff of 510 eV and end at 561, the one k-point (¼, ¼, ¼) and 0.01 eV of Gaussian smearing. The meta-GGA r²SCAN and the screened hybrid HSE06 each relaxed all the atoms, at a fixed lattice. In this stack r²SCAN has rVV10 and HSE06 has D3(BJ), and the others have no dispersion. In the model that corrects for periodic images, the sheet has its bulk crystal's permittivities over one layer's spacing, and a further 0.6 Å of vacuum, with smoothed edges, parts it from the insulator on each side. That width was fitted to the far atoms' potentials in 58 charged states of such stacks with glasses, and in five with h-BN. The learned potential PET-MAD, which knows no charge, relaxed 48 starts of the bare defect and 42 with the passivant, and proposed their forms. Rough neutral single points, and then the relaxed states' orbitals, suggested which charges could be stable with the Fermi level between about -0.3 and 2.3 eV on HSE06's scale below. No charge past ±4 was tried, nor past ±2 in a cell that differs from the clean one only by an O atom or an added H. r²SCAN relaxed the likeliest forms, and any that were built by rule, with the charge +2, +1, 0, −1, −2, −3 or −4 when bare and +1, 0, −1, −2 or −3 with the passivant. In each charge that the bare defect or the passivated one held, it also relaxed any new form among the lowest two that another learned potential found from those forms and 32 or more distortions. For the bare and the passivated defect that search had two rounds, whose starts and forms are counted together, repeats included. The second had more and other distortions, and handed up to twice as many forms to r²SCAN. In the end each charge's Gaussian was moved across the layers from the defect's centre, by its fitted dipole over that charge and by 4 Å at most. The dipole was fitted again there, and that correction is the one used unless it gave a lower energy. The forms were then ranked again. HSE06 relaxed the lowest of them, and further starts. Each charge's lowest state was then solved again with a free spin and a search for lower electronic states. A charge counts only if it stays at the defect, and its periodic images are removed by this study's own solution of Komsa and Pasquarello's model for layered dielectrics. The single points are only of the charges that HSE06 holds. So small a cell can't show a shallow level. A layer's band edges are calculated apart, in the same functional on a k-mesh, and lined up by the potential at its inner atoms. They are the bulk material's, and lack a thin layer's confinement, though a monolayer's are those of the lone sheet. A crystal's have r²SCAN's shift from spin–orbit coupling, which nothing else has, and a glass's lie in the tails of its bands. No energy has vibrations or temperature.", "known_errors": "Against 10 measured activation energies of H₂'s reaction with dangling bonds and of the H's loss, with zero-point terms, HSE06 was 0.35 eV off on average (16% of their size). That missed our marks, but beat predicting no change between like cases. The others' mean misses were: HISS 0.36 eV (17%), r²SCAN 0.39 eV (18%). At the Si and Ge of a channel, its barriers counted from H₂ in the gas were on average 0.33 eV too low (21%), and its energies to free an H atom 0.48 eV too high (18%). Some of the measured barriers count from H₂ dissolved in the oxide, which could move that first error by 0.1 eV (6%) either way. Those are all in Si, SiGe, SiC or SiO₂, and no other material's, passivant's or step's energy was checked. r²SCAN's anharmonic X–H stretches were on average 2.6% from 12 measured ones, some of them on free surfaces. That failed our check, as it did no better between like cases than predicting no change. Against 10 measured levels of dangling bonds at Si and SiC under SiO₂, HSE06 was 0.58 eV off on average (28% of the gap). That failed our check, as it did no better between like cases than predicting no change. On Si its +1/0 levels were on average 0.31 eV too low (28%), and its 0/−1 levels 0.13 eV too high (12%). On SiC those of a C adatom over a second-layer C, which may not be the measured centre, were 2.01 eV too high (62%). Against 46 measured levels of main-group defects in bulk crystals, placed in the middle of such stacks' channels, HSE06 gave a value for 43, and was 0.13 eV off on average (7% of the gap). That missed our marks, but beat predicting no change between like cases. Against 24 measured levels of transition metals placed likewise, HSE06 was 0.18 eV off on average (13% of the gap). That passed our check. Against 9 measured levels in insulators, which are less surely assigned, HSE06 gave a value for 7, and was 0.54 eV off on average (8% of the insulator's calculated gap), mostly too low. That missed our marks, but beat predicting no change between like cases. Against 36 measured valence offsets at insulators, HSE06 was 0.73 eV off on average (36% of their size), mostly too low. That missed our marks, but beat predicting no change between like cases. HSE06's isotropic hyperfine couplings were a median of 22% from 9 measured ones. That missed our marks, but beat predicting no change between like cases. A 4×4 k-mesh moved r²SCAN's formation energies of seven defects by up to 0.03 eV (about 1%) in a stack on Si that is 12 Å wide, and a Si vacancy's by 0.18 eV (about 5%) in one of 11 Å. The search for forms had one round unless the method says two, and it can miss a lower one, above all in a glass. After one round, a harder search put some charge over 0.1 eV lower in r²SCAN in 18 of 70 random defects, by 0.55 eV on average (19% of those formation energies) and up to 1.3. After two, a third round did so in 8 of 50 others, by 0.47 eV on average (23% of those formation energies) and up to 1.0. A state with fewer than two unpaired electrons had our DFT code's light search for lower electronic states, and its standard one lowered none of 180 such states. In 139 defects, VASP's r²SCAN levels on the same structures differed by 0.02 eV on average (0.8% of the first layer's HSE06 gap). In 73 cases drawn at random, a wider search from another seed found a passivated form over 0.1 eV lower in r²SCAN for 21, by up to 3.44 eV (74% of its binding energy). In 69 cases, VASP's r²SCAN binding energy on the same structures differed by 0.03 eV on average (0.5%).", "notes": ["In HSE06's charge +1 the passivant has left the vacancy's neighbours, and bonds only to O160. That charge's energies and levels are those of the open vacancy with the passivant beside it.", "In HSE06's charge 0 the passivant has left the vacancy's neighbours, and bonds only to O160. That charge's energies and levels are those of the open vacancy with the passivant beside it.", "The lone interstitial: In HSE06's charge +1 it brings the new bond O160–H199.", "At a level outside the gap of monolayer WS₂, one of the two charges would in time give its carrier to those bands. It stays at the defect here, since this thin cell's gap is wider or its own atoms hold it.", "With the passivant: The defect may have further levels in its own layer's wider gap, since a charge whose orbital lies in the bands of monolayer WS₂ can't be kept on it here.", "With the passivant: In charge +1 it lies 0.2 Å into the amorphous HfO₂ from interface 1, monolayer WS₂ under amorphous HfO₂.", "With the passivant: In charge 0 it lies 0.1 Å into the amorphous HfO₂ from interface 1, monolayer WS₂ under amorphous HfO₂.", "With the passivant: In r²SCAN charge −1 has another spin than in HSE06."], "conventions": "Edges, levels and orbitals count from each functional's own valence edge of monolayer WS₂, where that layer comes nearest to the bare defect, though a lone interstitial inside that layer counts from the edge at its own place. A built-in field makes that edge vary with depth, which moves any energy that changes the charge. A binding energy is what it takes to remove the passivant, and a reaction energy is negative where passivation gives energy off. An energy at an edge or at mid-gap has the Fermi level there in monolayer WS₂, and each defect in its lowest held charge. Atoms keep their numbers in the clean stack, added ones follow those, and z runs across the layers. Each near atom is at its periodic image nearest the defect, so a bond may cross the cell's edge. An IAO charge is an atom's charge in our DFT code's intrinsic atomic orbitals.", "band_edges_eV": {"HSE06": {"monolayer WS₂": {"valence": 0.0, "conduction": 2.07}, "amorphous HfO₂": {"valence": -1.26, "conduction": 4.3}}, "HISS": {"monolayer WS₂": {"valence": 0.0, "conduction": 2.15}, "amorphous HfO₂": {"valence": -1.71, "conduction": 4.65}}, "TASK": {"monolayer WS₂": {"valence": 0.0, "conduction": 1.78}, "amorphous HfO₂": {"valence": -0.72, "conduction": 4.6}}, "r²SCAN": {"monolayer WS₂": {"valence": 0.0, "conduction": 1.71}, "amorphous HfO₂": {"valence": -0.78, "conduction": 3.64}}}, "binding_energy_eV": {"against a free H atom": {"with both in charge 0": {"HSE06": 3.16, "HISS": 3.31, "r²SCAN": 2.95}, "with both in charge −1": {"HSE06": 2.75, "HISS": 2.7, "r²SCAN": 2.67}, "with both in charge −2": {"HSE06": 2.71, "HISS": 2.67, "r²SCAN": 2.65}, "at the valence edge": {"HSE06": 4.52, "HISS": 4.62, "r²SCAN": 4.15}, "at mid-gap": {"HSE06": 3.49, "HISS": 3.55, "r²SCAN": 3.29}, "at the conduction edge": {"HSE06": 2.75, "HISS": 2.7, "r²SCAN": 2.67}}, "against interstitial H, as found at one place 0.4 Å into the monolayer WS₂": {"at the valence edge, where HSE06 gives that the charge +1": {"HSE06": 0.11, "r²SCAN": 0.11}, "at mid-gap, where HSE06 gives that the charge +1": {"HSE06": 0.11, "r²SCAN": 0.11}, "at the conduction edge, where HSE06 gives that the charge +1": {"HSE06": 0.41, "r²SCAN": 0.35}}}, "reaction_energy_at_mid-gap_eV": {"exchanging atoms with H₂ molecules": {"HSE06": -1.22, "HISS": -1.28, "r²SCAN": -0.96}}, "effect on the gap of monolayer WS₂": {"bare, it has a deep level in the gap; with the passivant, it has a deep level in the gap, but in charge +1 and 0 the passivant has left the vacancy": ["HSE06", "HISS", "TASK", "r²SCAN"]}, "lowest_held_charges_as_the_Fermi_level_rises_through_that_gap": {"bare": {"HSE06": ["0", "−1"], "HISS": ["0", "−1"], "TASK": ["0", "−1"], "r²SCAN": ["0", "−1"]}, "passivated": {"HSE06": ["+1", "0", "−1"], "HISS": ["+1", "0", "−1"], "TASK": ["+1", "0", "−1"], "r²SCAN": ["+1", "0", "−1"]}}, "charge_transition_levels_eV": {"bare": {"0/−1": {"HSE06": 1.55, "HISS": 1.51, "TASK": 1.57, "r²SCAN": 1.36}, "−1/−2": {"HSE06": 2.24, "HISS": 2.37, "TASK": 2.28, "r²SCAN": 1.97}}, "passivated": {"+1/0": {"HSE06": 1.37, "HISS": 1.31, "TASK": 1.34, "r²SCAN": 1.19}, "0/−1": {"HSE06": 1.96, "HISS": 2.12, "TASK": 1.67, "r²SCAN": 1.64}, "−1/−2": {"HSE06": 2.28, "HISS": 2.4, "TASK": 2.36, "r²SCAN": 2.0}, "−2/−3": {"HSE06": 2.92, "HISS": 3.12, "TASK": 3.0, "r²SCAN": 2.55}}}, "agreement_of_the_functionals": {"spread_of_the_binding_energy_at_mid-gap": "0.26 eV, or 7% of HSE06's binding energy", "all_give_the_reaction_with_the_elements_one_sign": true}, "bare_at_mid-gap_in_HSE06": [{"charge": "0", "net_spin_moment_mu_B": 0, "atoms": [{"atom": "W20", "bonds_angstrom": {"S8": 2.369, "S11": 2.381, "S22": 2.386, "S21": 2.392, "S10": 2.395}, "iao_charge": 0.4, "iao_charge_in_the_clean_stack": 0.43}, {"atom": "W6", "bonds_angstrom": {"S8": 2.37, "S3": 2.384, "S28": 2.387, "S2": 2.391, "S27": 2.397}, "iao_charge": 0.4, "iao_charge_in_the_clean_stack": 0.43}, {"atom": "W17", "bonds_angstrom": {"S8": 2.373, "S40": 2.379, "S19": 2.392, "S18": 2.394, "S39": 2.404}, "iao_charge": 0.38, "iao_charge_in_the_clean_stack": 0.42}], "distances_across_the_defect_angstrom": {"W20–W17": 3.04, "W6–W17": 3.04, "W20–W6": 3.05}, "largest_move_of_a_host_atom_angstrom": {"within 5 Å": 0.15, "beyond": 0.09}, "localised_orbitals": [{"eV": 1.75, "spin": "both", "filling": 0.0, "share_on_the_near_atoms": 0.71, "largest_shares": {"W17": 0.21, "W20": 0.17, "W6": 0.16}}, {"eV": 1.78, "spin": "both", "filling": 0.0, "share_on_the_near_atoms": 0.73, "largest_shares": {"W6": 0.2, "W20": 0.19, "W17": 0.15}}], "included_correction_for_periodic_images_eV": 0.0}], "passivated_in_HSE06": [{"charge": "+1", "net_spin_moment_mu_B": 0, "atoms": [{"atom": "H199", "bonds_angstrom": {"O160": 0.965}, "iao_charge": 0.35}], "new_bonds_angstrom": {"O160–H199": 0.97}, "largest_move_of_a_host_atom_angstrom": {"within 5 Å": 0.27, "beyond": 0.32}, "localised_orbitals": [{"eV": 1.66, "spin": "both", "filling": 0.0, "share_on_the_near_atoms": 0.27, "largest_shares": {"W17": 0.19, "W6": 0.19, "W20": 0.16}}], "included_correction_for_periodic_images_eV": 0.08, "near_atoms_angstrom": {"H199": [-0.01, -0.02, 0.0], "O160": [0.28, 0.12, 0.91], "S2": [-1.04, -0.52, -1.77], "Hf75": [-1.26, 0.95, 2.22], "Hf69": [0.89, -1.48, 2.12], "S10": [0.52, 2.18, -1.75], "O128": [-2.81, 0.59, 1.1], "O139": [-0.65, 2.77, 1.37], "O166": [-1.11, -0.86, 3.02], "O95": [0.72, 1.19, 3.27], "O190": [-0.32, -3.15, 1.69], "O124": [2.92, -0.88, 2.0], "W6": [0.54, -1.39, -3.34], "S27": [0.51, -3.19, -1.75], "Hf77": [1.37, 2.76, 2.01], "W9": [-1.09, 1.31, -3.29], "S4": [-2.66, 2.24, -1.71]}}, {"charge": "0", "net_spin_moment_mu_B": 1, "atoms": [{"atom": "H199", "bonds_angstrom": {"O160": 0.968}, "iao_charge": 0.35}, {"atom": "W6", "bonds_angstrom": {"S3": 2.363, "S8": 2.371, "S2": 2.38, "S28": 2.399, "S27": 2.408}, "iao_charge": 0.34, "iao_charge_in_the_clean_stack": 0.43}, {"atom": "W17", "bonds_angstrom": {"S19": 2.365, "S8": 2.38, "S18": 2.384, "S40": 2.401, "S39": 2.419, "W20": 2.984}, "iao_charge": 0.34, "iao_charge_in_the_clean_stack": 0.42}], "new_bonds_angstrom": {"O160–H199": 0.97}, "largest_move_of_a_host_atom_angstrom": {"within 5 Å": 0.24, "beyond": 0.27}, "hirshfeld_spins": {"W6": 0.46, "W17": 0.38}, "hyperfine_couplings_MHz": [{"atom": "W20", "isotope": "W-183", "isotropic": -54.1, "principal_values": [-65.7, -50.8, -45.6]}, {"atom": "W17", "isotope": "W-183", "isotropic": -17.8, "principal_values": [-44.3, -7.5, -1.6]}, {"atom": "W6", "isotope": "W-183", "isotropic": -10.1, "principal_values": [-41.1, -2.2, 13.0]}, {"atom": "S40", "isotope": "S-33", "isotropic": 1.3, "principal_values": [-2.1, -0.8, 6.7]}], "localised_orbitals": [{"eV": 2.34, "spin": "down", "filling": 0.0, "share_on_the_near_atoms": 0.3, "largest_shares": {"W6": 0.18, "W17": 0.16, "W20": 0.1, "W32": 0.04}}], "included_correction_for_periodic_images_eV": -0.09}, {"charge": "−1", "net_spin_moment_mu_B": 2, "atoms": [{"atom": "H199", "bonds_angstrom": {"W6": 2.023, "W17": 2.046, "W20": 2.046}, "bond_angles_degrees": [99.6, 100.6, 100.8], "iao_charge": -0.18}, {"atom": "W17", "bonds_angstrom": {"H199": 2.046, "S40": 2.381, "S19": 2.394, "S18": 2.397, "S8": 2.4, "S39": 2.406}, "iao_charge": 0.38, "iao_charge_in_the_clean_stack": 0.42}, {"atom": "W20", "bonds_angstrom": {"H199": 2.046, "S11": 2.385, "S22": 2.387, "S8": 2.395, "S21": 2.396, "S10": 2.398}, "iao_charge": 0.39, "iao_charge_in_the_clean_stack": 0.43}, {"atom": "W6", "bonds_angstrom": {"H199": 2.023, "S3": 2.385, "S28": 2.392, "S8": 2.396, "S2": 2.396, "S27": 2.401}, "iao_charge": 0.39, "iao_charge_in_the_clean_stack": 0.43}], "new_bonds_angstrom": {"W6–H199": 2.02, "W17–H199": 2.05, "W20–H199": 2.05}, "largest_move_of_a_host_atom_angstrom": {"within 5 Å": 0.15, "beyond": 0.19}, "hirshfeld_spins": {"W17": 0.55, "W20": 0.55, "W6": 0.53}, "hyperfine_couplings_MHz": [{"atom": "H199", "isotope": "H-1", "isotropic": -51.9, "principal_values": [-64.6, -46.1, -45.1]}, {"atom": "W17", "isotope": "W-183", "isotropic": -14.1, "principal_values": [-32.2, -7.4, -2.5]}, {"atom": "W20", "isotope": "W-183", "isotropic": -10.7, "principal_values": [-29.0, -4.2, 0.9]}, {"atom": "W6", "isotope": "W-183", "isotropic": -9.1, "principal_values": [-26.8, -2.6, 2.0]}], "localised_orbitals": [{"eV": 1.16, "spin": "up", "filling": 1.0, "share_on_the_near_atoms": 0.77, "largest_shares": {"W17": 0.27, "W20": 0.14, "H199": 0.1, "W6": 0.09}}, {"eV": 1.2, "spin": "up", "filling": 1.0, "share_on_the_near_atoms": 0.82, "largest_shares": {"W6": 0.23, "W20": 0.19, "H199": 0.11, "W17": 0.07}}], "included_correction_for_periodic_images_eV": 0.03}, {"charge": "−2", "net_spin_moment_mu_B": 1, "atoms": [{"atom": "H199", "bonds_angstrom": {"W6": 1.825, "W20": 1.963}, "bond_angles_degrees": [108.5], "iao_charge": -0.16}, {"atom": "W20", "bonds_angstrom": {"H199": 1.963, "S8": 2.383, "S10": 2.394, "S21": 2.395, "S11": 2.398, "S22": 2.41}, "iao_charge": 0.39, "iao_charge_in_the_clean_stack": 0.43}, {"atom": "W6", "bonds_angstrom": {"H199": 1.825, "S3": 2.369, "S2": 2.383, "S8": 2.4, "S27": 2.409, "S28": 2.423}, "iao_charge": 0.34, "iao_charge_in_the_clean_stack": 0.43}], "new_bonds_angstrom": {"W6–H199": 1.83, "W20–H199": 1.96}, "largest_move_of_a_host_atom_angstrom": {"within 5 Å": 0.18, "beyond": 0.38}, "hirshfeld_spins": {"W20": 0.51, "W6": 0.27, "W17": 0.1}, "hyperfine_couplings_MHz": [{"atom": "H199", "isotope": "H-1", "isotropic": -56.1, "principal_values": [-71.9, -67.2, -29.0]}, {"atom": "W20", "isotope": "W-183", "isotropic": -26.9, "principal_values": [-62.1, -16.2, -2.3]}, {"atom": "W6", "isotope": "W-183", "isotropic": -16.9, "principal_values": [-37.2, -11.1, -2.3]}, {"atom": "W17", "isotope": "W-183", "isotropic": -18.6, "principal_values": [-27.8, -18.4, -9.5]}], "localised_orbitals": [{"eV": 1.79, "spin": "up", "filling": 1.0, "share_on_the_near_atoms": 0.8, "largest_shares": {"W17": 0.24, "W6": 0.15, "H199": 0.09, "W20": 0.09}}, {"eV": 1.96, "spin": "down", "filling": 1.0, "share_on_the_near_atoms": 0.76, "largest_shares": {"W17": 0.33, "W6": 0.08, "H199": 0.08}}, {"eV": 1.98, "spin": "up", "filling": 1.0, "share_on_the_near_atoms": 0.78, "largest_shares": {"W20": 0.25, "W17": 0.17, "W6": 0.09, "H199": 0.09}}], "included_correction_for_periodic_images_eV": 0.16}, {"charge": "−3", "net_spin_moment_mu_B": 0, "atoms": [{"atom": "H199", "bonds_angstrom": {"W20": 1.858, "W6": 1.97}, "bond_angles_degrees": [109.9], "iao_charge": -0.15}], "new_bonds_angstrom": {"W6–H199": 1.97, "W20–H199": 1.86}, "largest_move_of_a_host_atom_angstrom": {"within 5 Å": 0.28, "beyond": 0.77}, "localised_orbitals": [{"eV": 2.43, "spin": "both", "filling": 1.0, "share_on_the_near_atoms": 0.76, "largest_shares": {"W17": 0.31, "W20": 0.1, "H199": 0.08}}, {"eV": 2.59, "spin": "both", "filling": 1.0, "share_on_the_near_atoms": 0.78, "largest_shares": {"W6": 0.25, "W20": 0.15, "H199": 0.1, "W17": 0.07}}], "included_correction_for_periodic_images_eV": 0.34}], "hydrogen's_vibrations_in_r²SCAN": {"charge": "+1", "stretches_with_only_that_bond's_atoms_moving_per_cm": [{"bond": "O160–H199", "length_angstrom": 0.971, "with_H": {"harmonic": 3561, "anharmonic_fundamental": 3309}, "with_D": {"harmonic": 2593, "anharmonic_fundamental": 2459}}], "harmonic_modes_of_its_H_with_all_other_atoms_held_per_cm": [445, 743, 3464], "their_zero_point_energy_eV": {"H": 0.288, "D": 0.204}}, "higher_forms_with_the_passivant": {"charge +1": {"HSE06": [{"eV_higher": 0.2, "net_spin_moment_mu_B": 0, "new_bonds_angstrom": {"O124–H199": 0.96}, "broken_bonds_angstrom": {"Hf69–O124": 3.24}}], "r²SCAN": [{"eV_higher": 0.2, "net_spin_moment_mu_B": 0, "new_bonds_angstrom": {"O124–H199": 0.97}, "broken_bonds_angstrom": {"Hf69–O124": 3.18}}, {"eV_higher": 0.99, "net_spin_moment_mu_B": 0, "new_bonds_angstrom": {"W6–H199": 2.06, "W17–H199": 2.03, "W20–H199": 2.05}}]}, "charge 0": {"r²SCAN": [{"eV_higher": 0.39, "net_spin_moment_mu_B": 1, "new_bonds_angstrom": {"W6–H199": 1.92, "W20–H199": 1.92}}]}, "charge −1": {"HSE06": [{"eV_higher": 0.06, "net_spin_moment_mu_B": 0, "new_bonds_angstrom": {"W6–H199": 1.78, "W20–H199": 2.2}}, {"eV_higher": 0.45, "net_spin_moment_mu_B": 0, "new_bonds_angstrom": {"O160–H199": 0.97}}], "r²SCAN": [{"eV_higher": 0.0, "net_spin_moment_mu_B": 2, "new_bonds_angstrom": {"W6–H199": 2.03, "W17–H199": 2.05, "W20–H199": 2.04}}, {"eV_higher": 0.86, "net_spin_moment_mu_B": 0, "new_bonds_angstrom": {"O124–H199": 0.97}}]}, "charge −2": {"r²SCAN": [{"eV_higher": 0.04, "net_spin_moment_mu_B": 1, "new_bonds_angstrom": {"W17–H199": 2.0, "W20–H199": 1.83}}]}}, "run_times": ["r²SCAN relaxation in our DFT code, 39 runs (197 to 199 atoms): 143 to 1,616 s each on 16 vCPUs (AMD EPYC, AMD EPYC 9755, Intel Xeon, Intel Xeon 6975P-C).", "search of the defect's forms with the learned potential PET-MAD, 6 runs (197 to 199 atoms): 73 to 243 s each on 16 vCPUs (AMD EPYC, Intel Xeon).", "r²SCAN single point with a search for lower states in our DFT code, 9 runs (197 to 199 atoms): 217 to 1,332 s each on 16 vCPUs (AMD EPYC, Intel Xeon).", "r²SCAN rough single points on the proposed forms in our DFT code, 7 runs (197 to 199 atoms): 56 to 179 s each on 16 vCPUs (AMD EPYC, Intel Xeon, Intel Xeon 6975P-C).", "relaxations with a learned potential, and not DFT, 25 runs (197 to 199 atoms): 3 to 18 s each on one shared H100.", "HSE06 relaxation in our DFT code, 5 runs (198 to 199 atoms): 810 to 1,467 s each on 16 vCPUs (AMD EPYC, AMD EPYC 9755, Intel Xeon).", "HSE06 single point with a search for lower states in our DFT code, 3 runs (197 to 198 atoms): 57 to 67 s each on one H200.", "HSE06 relaxation in our DFT code, 4 runs (197 atoms): 23 to 72 s each on one H200.", "HSE06 relaxation in our DFT code, 10 runs (197 to 198 atoms): 20 to 45 s each on one H100.", "HSE06 single point with a search for lower states in our DFT code, 7 runs (197 to 198 atoms): 57 to 96 s each on one H100.", "r²SCAN relaxation in our DFT code, 42 runs (198 atoms): 14 to 47 s each on one H100.", "r²SCAN single point with a search for lower states in our DFT code, 7 runs (198 atoms): 18 to 28 s each on one H100.", "HISS single point with a search for lower states in our DFT code, 2 runs (197 atoms): 81 to 99 s each on one H200.", "HISS single point with a search for lower states in our DFT code, 7 runs (197 to 198 atoms): 80 to 214 s each on one H100.", "TASK single point with a search for lower states in our DFT code, 2 runs (197 atoms): 26 to 27 s each on one H200.", "TASK single point with a search for lower states in our DFT code (198 atoms): 602 s on 16 vCPUs (AMD EPYC).", "TASK single point with a search for lower states in our DFT code, 6 runs (197 to 198 atoms): 21 to 34 s each on one H100.", "r²SCAN displacements of hydrogen in our DFT code (198 atoms): 848 s on 16 vCPUs (AMD EPYC 9755).", "HSE06 relaxation in our DFT code (199 atoms): 1,988 s on 32 vCPUs (AMD EPYC).", "HSE06 single point with a search for lower states in our DFT code, 3 runs (199 atoms): 1,316 to 3,142 s each on 32 vCPUs (AMD EPYC, Intel Xeon)."]}